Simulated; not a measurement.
{"formula": "K4AuI3", "space_group": "Cmmm", "property": "refractive index and optical absorption", "method": {"name": "r²SCAN+rVV10 by independent particles, moved to HSE06's gap, without excitons, local fields, phonons or spin–orbit coupling", "program": "dft", "known_error": "In our tests on 54 crystals with direct gaps over 1.2 eV, it missed the refractive index measured below the gap by 3% on average, while Abbe numbers were about a quarter too high, and absorption near the edge was often only half the measured."}, "notes": ["If p, d or f levels of Au and I form a band edge, spin–orbit coupling mixes them, which can shrink the spread between polarisations.", "The onsets share the error of HSE06's gap. In our tests on 150 semiconductors to which it gave 1 to 4 eV, HSE06 missed the measured gap by 0.3 eV on average, and was up to about 1 eV too narrow in ionic ones.", "Coordinates of k are in the reciprocal axes of the conventional cell.", "The remaining notes are on the crystal's structure and ground state.", "In our tests on compounds of Rh, Ir, Pd, Pt or Au with oxygen or a halogen, the gap in r²SCAN+rVV10 was typically 30 to 50% narrower than HSE06's, which may itself be too wide."], "caution": "Some of these results are doubtful; see the notes after them.", "structure": {"cell": {"a": 9.771, "b": 13.82, "c": 4.888}, "sites": [["K", "4g", 0.2586, 0, 0], ["K", "4j", 0, 0.2546, 0.5], ["Au", "2c", 0.5, 0, 0.5], ["I", "2d", 0, 0, 0.5], ["I", "4e", 0.25, 0.25, 0]], "relaxed_in": "r²SCAN+rVV10", "starting_structure": "a calculated one from the Alexandria database"}, "values": {"refractive_index_at_long_wavelengths": 1.84, "electronic_permittivity": 3.37, "refractive_index_at_589_nm": 1.91, "refractive_index_at_589_nm_by_polarisation": {"along a": 1.91, "along b": 1.91, "along c": 1.92}, "birefringence_at_long_wavelengths": 0.005, "birefringence_at_589_nm": 0.012, "abbe_number": 15, "onset_of_direct_absorption_at_1_per_μm_eV": 3.7, "onset_above_band_gap_eV": 0.01, "onset_of_direct_absorption_at_10_per_μm_eV": 3.98, "direct_absorption_at_589_nm_per_μm": 0, "efficiency_of_an_ideal_solar_cell_0.5_μm_thick_by_direct_absorption_percent": 0.5}, "ground_state": {"method": "r²SCAN+rVV10", "program": "dft", "energy_above_hull_meV_per_atom": 41, "magnetic_order": "none"}, "notes_on_the_results": {"notes": ["Every transition is moved up by 0.23 eV, which makes the least direct gap 3.69 eV, as in HSE06. That is also its band gap.", "The transition across r²SCAN+rVV10's least direct gap, at the zone-boundary point k = (0, 0, 0.5), is allowed: its Kane energy 2|p|²/m is 2.58 eV, as a mean over polarisations (0.00 along a, 0.00 along b and 7.7 along c).", "Some polarisation reaches 1 per μm at 3.69 eV, and at 4.19 eV all of them do, a spread of 0.49 eV. By axis, it is first reached at 4.18 eV along a, 4.19 eV along b and 3.69 eV along c.", "Up to 11 eV, the mean ε₂, smoothed by 0.1 eV, has peaks of 4.7 at 4.9 eV, 3.4 at 6.6 eV and 4.4 at 9.0 eV.", "Spin–orbit coupling, which is left out, narrows the least direct gap by 0.06 eV, and may move the onsets by as much."]}, "run_times": {"this_property": ["HSE06 single point with band energies (8 atoms, 16 k-points, bands at 2 k-points): 9 s on 16 vCPUs (AMD EPYC).", "r²SCAN+rVV10 single point with independent-particle optics (8 atoms, 54 k-points, 109 bands, k·p interpolation between the k-points): 96 s on 4 vCPUs (Intel Xeon).", "r²SCAN+rVV10 single point with independent-particle optics (8 atoms, 54 k-points, 1 k-point for the optics, 22 empty bands): 37 s on 4 vCPUs (Intel Xeon).", "Together these used 11 vCPU-minutes."]}}